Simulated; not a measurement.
{"formula": "Mn5Ga", "space_group": "Cmmm", "property": "magnetic ground state among collinear orders", "method": {"name": "r²SCAN", "program": "dft", "known_error": "On metals of V to Ni other than oxides and halides in our tests, it told rightly whether a magnet has a net moment or is an antiferromagnet in 82 of 96, made strong magnets' net moments 14% too large on average, and gave moments to 13 of 22 that have no magnetic order. Its competing phases and elements may have used one too. Put on one zero, their energies agreed within 0.13 meV per atom in nine of ten, but about one magnetic run in fifty ended in another state."}, "notes": ["The moments are spins alone, and a site's is that within a sphere whose radius is about 0.4 of its atom's shortest bond.", "A label such as Mn1 counts that element's sites, in the structure's order.", "r²SCAN can give a metal moments that are too large, or that the real one lacks, and can choose the wrong order.", "r²SCAN's large moments on Mn made several metals' volumes over 5% too large in our tests."], "caution": "Some of these results are doubtful; see the notes after them.", "structure": {"cell": {"a": 4.068, "b": 10.612, "c": 4.07}, "sites": [["Mn", "2a", 0, 0, 0], ["Mn", "4i", 0, 0.3345, 0], ["Mn", "4j", 0, 0.1685, 0.5], ["Ga", "2c", 0.5, 0, 0.5]], "relaxed_in": "r²SCAN", "starting_structure": "a calculated one from the Alexandria database"}, "values": {"magnetic_order": "antiferromagnetic", "kind_of_order_is_decided_in_this_method": true, "net_moment_μB_per_formula_unit": 0.0, "site_moments_μB": {"Mn1": [3.83, -3.83], "Mn2": [3.76, -3.76], "Mn3": [3.7, -3.7], "Ga": [0.08, -0.08]}, "list_of_orders": [{"order": "the ground state's order (spins opposed in all of the Mn1–Mn2 pairs at 2.68 Å, all of the Mn1–Mn3 pairs at 2.67 Å and all of the Mn2–Mn3 pairs at 2.68 Å)", "energy_meV_per_magnetic_atom": -15.7}, {"order": "spins opposed in half of the Mn1–Mn2 pairs at 2.68 Å, half of the Mn1–Mn3 pairs at 2.67 Å and all of the Mn2–Mn3 pairs at 2.68 Å", "energy_meV_per_magnetic_atom": -5.1}, {"order": "spins opposed in all of the Mn1–Mn2 pairs at 2.68 Å, all of the Mn1–Mn3 pairs at 2.67 Å and none of the Mn2–Mn3 pairs at 2.68 Å", "energy_meV_per_magnetic_atom": 0}]}, "ground_state": {"method": "r²SCAN", "program": "dft", "energy_above_hull_meV_per_atom": 16}, "notes_on_the_results": {"notes": ["By their coarse meshes of k-points, the list's energies can be several meV off.", "Spins are opposed in all of the Mn3–Mn3 pairs at 2.67 Å and in all of the Mn1–Mn2 pairs at 2.69 Å. The spins form alternating (010) layers, 1.8 Å apart.", "This is the lowest state found from 35 collinear starts. The list's distances and energies, per Mn, are from rougher runs with fewer k-points, on the structure relaxed from parallel spins. With the two compared states relaxed and with the full k-points, this state lies 29 meV per Mn below the state that parallel spins led to. Some spins of a parallel start turned over by themselves, so there is no relaxed parallel state to compare with. The list leaves out further states, from +18.0 up."]}}